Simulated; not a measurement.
{"step": "Co(CH3N(CH3)CH2CHN(CH3)CH3)* → Co* + CH3N(CH3)CH2CHN(CH3)CH3*", "face": "CoAl(110)", "about": "Part of a network of reactions for the thermal atomic layer deposition of CoAl on itself. The slab was cut from the crystal at rev-vdW-DF2's lattice (a = 2.839 Å), and is 6.2 Å thick, with its lowest 50% of atoms held and Al and Co outermost. It's the face that NiAl and RhAl have lowest in rev-vdW-DF2, and its surface energy is 5% above that of CoAl's own lowest, (210), at the middle of the film's range of chemical potentials. In rev-vdW-DF2's tests of this slab with Cl, CO and an adatom, a finer k-mesh than the energies' moved an energy of adsorption by up to 0.02 eV (0.8%), a wider cell (where the site was the same) by 0.006 eV (0.3%), and more held layers by 0.04 eV (1.9%), where the percentages are of those energies' mean size. The clean slab has no moment in rev-vdW-DF2, but r²SCAN+rVV10 has a magnetic state that is 41 meV an atom lower, which isn't used.", "method": "Plane-wave PAW DFT in our DFT code. rev-vdW-DF2 made the structures and vibrations, from starts that learned potentials proposed, and r²SCAN+rVV10, optB88-vdW and RPBE are single points on those structures. optB88-vdW is close kin to rev-vdW-DF2, so their agreement shows little, and RPBE has no dispersion, so it binds large fragments too weakly. A star marks what is adsorbed. Each fragment is alone in its cell on a clean face, where a film that grows is crowded and rough. Energies are electronic, with no zero-point energy unless they say so. The slab is Al32Co32, with its lowest 32 atoms held, in a cell of 0.91 nm² by 25 Å, with a dipole correction. Its k-mesh is 2×2 shifted for structures and 3×3 shifted for energies, which are extrapolated from a Gaussian smearing of 0.2 eV. Each energy had a search for lower electronic states. rev-vdW-DF2's also tested for a magnet, and the other methods have spin only where it found one. Wavenumbers are with the slab held still, so by the reduced mass the stretch of a bond to one of its atoms is too low, by up to about half where that atom is much the lighter. Reactants and products are each at their lowest found, and apart, from runs that aren't among those timed here. Atoms count as bonded within 1.22 times the sum of their covalent radii plus 0.1 Å, and hollows of different stacking aren't told apart.", "search": "The learned potential PET-MAD began 32 scans, and refined the lowest, which it also tried at 24 other places. Another learned potential climbed from 32 copies of the lowest tops. DFT tried 4 of the lowest paths, and a lower one may exist. Moves between sites and conformers are taken to be faster than the step. One calculator jumped between all these structures, which is the likely cause of any warning on its trajectory's energy.", "known_errors": ["Against 15 barriers of small molecules on Ru, Rh, Ir and NiAl, derived from measurements (three are those of functionals that match molecular beams, one of them RPBE), the mean absolute error was 0.41 eV (46% of the mean size) in rev-vdW-DF2, 0.50 (55%) in r²SCAN+rVV10, 0.35 (39%) in optB88-vdW and 0.16 (18%) in RPBE. On average rev-vdW-DF2 put the 7 from the gas 0.56 eV (77%) too low, the 5 splittings on the surface 0.29 eV (31%) too low and the 3 recombinations 0.28 eV (22%) too high. In rev-vdW-DF2, 29 differences between them of over 0.2 eV (0.87 on average) were 58% off, and 86% had the right sign. So rev-vdW-DF2 missed our pass mark (0.2 eV and 25%, with differences under 50% off and 85% right in sign). RPBE met it. Trends between faces are barely tested. No measured case had a halogen, a precursor or a large ligand, or was on Mo or a silicide.", "In all 26 whole reactions that were checked against tabulated enthalpies (of metal halides, carbonyls and RuO₄), all four methods put the way from the gaseous precursor to the film too far uphill, by a mean 1.6 to 1.9 eV a molecule (47% to 57% of the mean size). Their spread doesn't show this error, and how it's shared among the steps is unknown.", "A random 162 steps were searched again on PET-MAD alone, about three times as hard and from another seed. In rev-vdW-DF2 its top was over 0.1 eV lower (about 14% of a typical barrier) in 24, and that much higher in 11. Only 10 of the lower ones were converged saddles that lead to the products, and those were at most 0.5 eV lower.", "As a test of the program alone, VASP made r²SCAN+rVV10 single points on the same structures for 1099 steps of smaller fragments without spin. Its barriers differed from our DFT code's by a mean 0.004 eV (0.6% of their mean size), and by at most 0.03."], "outcome": "The top is a saddle that was converged on DFT's forces, with a negative curvature along its mode. DFT relaxations from its two sides gave the structures before and after it. Those could stop at 0.05 eV/Å, so either may be a shelf and no true minimum.", "top_above_the_reactants_eV": {"rev-vdW-DF2": 1.32, "optB88-vdW": 1.38, "RPBE": 1.62}, "reaction_energy_eV": {"rev-vdW-DF2": 0.14, "optB88-vdW": 0.23, "RPBE": 0.48, "signs": "agree"}, "rates": {"about": "By transition-state theory, at kT/h over the highest in free energy of the top and the two sides, with no tunnelling, diffusion or count of equivalent paths. Where two fragments meet, a constant is per site, and is to be multiplied by both coverages. The adsorbate's atoms vibrate harmonically on a rigid slab, with imaginary modes and those under 50 cm⁻¹ raised to that, which understates the entropy of what is loosely bound.", "°C": [200, 300, 400], "forward": {"rev-vdW-DF2_zero_point_change_to_the_top_eV": -0.04, "rev-vdW-DF2_prefactor_over_the_top_at_300_°C_per_s": "5.7e+11", "log10_rate_constant_per_s": {"rev-vdW-DF2": [-1.9, 0.5, 2.2], "r²SCAN+rVV10": [-2.8, -0.2, 1.5], "optB88-vdW": [-2.5, 0.0, 1.7], "RPBE": [-5.1, -2.1, -0.1], "range": [3.2, 2.6, 2.3], "range_without_RPBE": [0.9, 0.7, 0.7]}}, "backward": {"rev-vdW-DF2_zero_point_change_to_the_top_eV": 0.01, "rev-vdW-DF2_prefactor_over_the_top_at_300_°C_per_s": "3.8e+12", "log10_rate_constant_per_s": {"rev-vdW-DF2": [0.0, 2.2, 3.7], "r²SCAN+rVV10": [0.5, 2.6, 4.1], "optB88-vdW": [0.3, 2.4, 3.9], "RPBE": [0.4, 2.5, 4.0], "range": [0.5, 0.4, 0.4], "range_without_RPBE": [0.5, 0.4, 0.4]}}}, "in_rev-vdW-DF2": {"apart": {"Co(CH3N(CH3)CH2CHN(CH3)CH3)*": "Co to 2 Al and 2 Co; N to 1 Al", "Co*": "Co to 2 Al and 2 Co", "CH3N(CH3)CH2CHN(CH3)CH3*": "N to 1 Al (×2); C to 1 Al and 2 Co; H to 1 Co"}, "along_the_path": {"before": {"eV_against_the_top_on_the_structures_mesh": -1.19, "parting_Co1–N6_Å": 1.96, "bonded": "Co to 2 Al and 2 Co"}, "top": {"eV_against_the_top_on_the_structures_mesh": 0.0, "parting_Co1–N6_Å": 2.65, "bonded": "Co to 2 Al and 2 Co; C to 1 Co; N to 1 Co"}, "after": {"eV_against_the_top_on_the_structures_mesh": -0.81, "parting_Co1–N6_Å": 3.83, "bonded": "Co to 2 Al and 2 Co; N to 1 Al; C to 1 Co; N to 1 Co"}}, "at_the_top": {"bonds_to_the_slab_Å": {"Co1–Co(s)": [2.17, 2.3], "Co1–Al(s)": [2.49, 2.66], "C11–Co(s)": [2.2], "N16–Co(s)": [2.18]}, "own_bonds_Å": {"C2–N6": 1.47, "N6–C7": 1.48, "N6–C11": 1.5, "C11–C13": 1.53, "C13–N16": 1.48, "N16–C17": 1.49, "N16–C21": 1.49}, "bader_charge_e": -0.64, "bader_charges_e": {"Co1": -0.26, "C2": 0.29, "N6": -0.95, "C7": 0.3, "C11": 0.05, "C13": 0.3, "N16": -0.92, "C21": 0.27}, "work_function_eV": {"clean": 5.0, "with_it": 3.23}, "d_band_centre_of_the_bonded_atoms_when_clean_eV": -0.72, "moment_of_the_cell_μB": 4.05, "largest_move_of_a_slab_atom_Å": 0.31, "wavenumbers_cm-1": "92i 71 80 96 108 134 150 166 179 226 232 250 266 290 309 335 338 358 397 432 468 483 513 547 759 845 880 929 961 981 1013 1045 1055 1069 1081 1105 1127 1149 1168 1210 1216 1274 1308 1361 1378 1381 1404 1405 1408 1414 1417 1425 1429 1436 1447 1451 1460 2815 2833 2839 2855 2872 2877 2881 2907 2940 2968 2980 2988 2989 3006 3019", "structure_Å": "Co1 0.00 0.00 1.53; C2 -0.15 3.55 2.95; H3 -0.39 4.25 2.13; H4 0.94 3.45 3.02; H5 -0.54 3.99 3.89; N6 -0.77 2.24 2.70; C7 -0.57 1.46 3.94; H8 -0.88 0.41 3.84; H9 0.51 1.47 4.16; H10 -1.10 1.89 4.81; C11 -2.16 2.41 2.16; H12 -2.59 3.33 2.59; C13 -2.94 1.19 2.67; H14 -3.00 1.23 3.78; H15 -2.39 0.27 2.40; N16 -4.32 1.00 2.18; C17 -4.81 -0.26 2.79; H18 -4.16 -1.10 2.50; H19 -5.83 -0.48 2.43; H20 -4.82 -0.17 3.89; C21 -5.15 2.08 2.75; H22 -4.81 3.07 2.41; H23 -5.09 2.05 3.86; H24 -6.20 1.96 2.44; Al(s) 1.67 -1.46 0.06; Al(s) -1.66 0.88 -0.10; Co(s) -0.79 -1.42 -0.10; Co(s) 0.86 0.91 -0.24; Co(s) -2.44 3.10 0.09; Co(s) -4.16 0.87 0.01"}}, "doubts": ["Some of these results are doubtful; see the notes after them."], "notes_on_the_results": {"doubts": ["Co(CH3N(CH3)CH2CHN(CH3)CH3)* has a moment, but r²SCAN+rVV10 would make the whole slab a magnet. So that method ran without spin, and its energy includes rev-vdW-DF2's change with spin, of -0.09 eV.", "Co* has a moment, but r²SCAN+rVV10 would make the whole slab a magnet. So that method ran without spin, and its energy includes rev-vdW-DF2's change with spin, of -0.68 eV.", "Co* has a moment in RPBE that differs from rev-vdW-DF2's by over 2 μB, so that energy may include the slab's own magnetism.", "Co* had the program's warning on its electronic state: unconfirmed state.", "The top has a moment, but r²SCAN+rVV10 would make the whole slab a magnet. So that method ran without spin, and its energy includes rev-vdW-DF2's change with spin, of -0.63 eV."]}, "run_times": ["a search for a fragment's poses with the learned potential PET-MAD (88 atoms): 945 s on 16 vCPUs (Intel Xeon).", "a search for a step's saddles with the learned potential PET-MAD (88 atoms): 2,047 s on 16 vCPUs (AMD EPYC).", "rev-vdW-DF2 search for a saddle and its ends in our DFT code, with the learned potential PET-MAD choosing the steps, 2 runs (88 atoms): 1,139 to 1,727 s each on 16 vCPUs (AMD EPYC).", "rev-vdW-DF2 relaxation of a slab in our DFT code (64 atoms): 17 s on 16 vCPUs (AMD EPYC).", "rev-vdW-DF2 single point on a slab in our DFT code, with a search for lower electronic states, 4 runs (64 to 88 atoms): 11 to 1,775 s each on 16 vCPUs (AMD EPYC, Intel Xeon).", "r²SCAN+rVV10 single point on a slab in our DFT code, with a search for lower electronic states, 2 runs (64 to 88 atoms): 66 to 194 s each on 16 vCPUs (AMD EPYC, Intel Xeon).", "optB88-vdW single point on a slab in our DFT code, with a search for lower electronic states, 2 runs (64 to 88 atoms): 23 to 1,343 s each on 16 vCPUs (AMD EPYC).", "RPBE single point on a slab in our DFT code, with a search for lower electronic states, 2 runs (64 to 88 atoms): 18 to 786 s each on 16 vCPUs (AMD EPYC).", "searches for saddles and their ends with a learned potential, and not DFT (88 atoms): 20 s on one shared H100.", "rev-vdW-DF2 force constants of an adsorbate by finite differences in our DFT code, 4 runs (88 atoms): 558 to 2,132 s each on 16 vCPUs (AMD EPYC, Intel Xeon)."]}